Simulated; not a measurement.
{"formula": "Au5ZnSn", "space_group": "P4/mmm", "property": "Mössbauer parameters", "of": {"nucleus": "119Sn"}, "method": {"name": "r²SCAN", "program": "dft", "known_error": "In our tests its isomer shifts missed 27 measured ones by 0.12 mm/s on average, and its splittings were typically a quarter off, and too large for tin(II)."}, "notes": ["The parameters are for atoms at rest. Velocities are for the γ ray of 23.87 keV. The splitting has the sign of eQVzz, for the excited level's tabulated quadrupole moment Q of −132 mb (Stone, IAEA, INDC(NDS)-0833, 2021).", "The isomer shift is against CaSnO₃ or SnO₂, from the density at the nucleus by a straight line that is fitted to the measured shifts of 27 sites. How well it ranks similar crystals hasn't been tested.", "Spin–orbit coupling is left out, which can move the gradients at and beside Au and Sn. In our tests it moved some heavy elements' by next to nothing, and Bi's in Bi₂Se₃ by over half."], "caution": "Some of these results are doubtful; see the notes after them.", "structure": {"cell": {"a": 4.292, "c": 7.125}, "sites": [["Au", "1a", 0, 0, 0], ["Au", "4i", 0, 0.5, 0.2918], ["Zn", "1d", 0.5, 0.5, 0.5], ["Sn", "1c", 0.5, 0.5, 0]], "relaxed_in": "r²SCAN", "starting_structure": "a calculated one from the Alexandria database"}, "values": {"sites": {"Sn": {"isomer_shift_mm_per_s": 2.27, "quadrupole_splitting_mm_per_s": -0.03}}}, "ground_state": {"method": "r²SCAN", "program": "dft", "energy_above_hull_meV_per_atom": 109, "magnetic_order": "none"}, "notes_on_the_results": {"notes": ["At Sn, a coarser mesh of k-points changes the quadrupole splitting by 0.03 mm/s.", "So its gradient, in 10²¹ V/m², isn't given as a value: Vzz = +0.33 along c and η = 0.", "By Löwdin's projections, Sn's valence shell holds 1.73 s and 2.98 p electrons, of which the p orbital along the axis of Vzz holds 1.02 electrons, and the two across it 0.98 each on average. These counts move charge from anions to cations, so they compare only between sites with like neighbours, and to about 0.03 electron. In our tests an imbalance of under 0.2 electron followed the gradient poorly. In a few test crystals an s electron was worth about +3.6 mm/s of shift, and a p electron −0.4."]}, "run_times": {"this_property": ["r²SCAN single point with electric field gradients (7 atoms, 3,072 k-points): 16 s on 16 vCPUs (AMD EPYC).", "r²SCAN single point with electric field gradients (7 atoms, 1,440 k-points): 25 s on 4 vCPUs (AMD EPYC).", "r²SCAN single point (7 atoms, 640 k-points): 17 s on 4 vCPUs (AMD EPYC).", "Together these used 7.1 vCPU-minutes."]}}